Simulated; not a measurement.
{"formula": "Y4Pd12Zn", "space_group": "Im-3m", "property": "Bader charges", "method": {"name": "r²SCAN, with Bader's analysis of the density", "program": "our DFT code", "known_error": "In our tests on over 100 crystals, our DFT code's and VASP's mean charges of an element differed by 0.01 e in the median, and by about 0.3 e at most, in perchlorates, where our DFT code's match a calculation with all the electrons."}, "notes": ["Sites are numbered by element in the order of the structure's list, and are given only where an element's atoms differ by 0.05 e or more.", "A Bader charge is not an oxidation state: in a salt it's usually smaller, and in an alloy it also counts how the atoms share the space.", "Our own script averages the atoms' charges, and gives any maximum of the density on a bond between two like atoms of a non-metal or metalloid to those atoms.", "Electrons between the atoms, as in an electride, count as an atom's unless the density has a maximum there."], "values": {"mean_charges_e": {"Y": 1.77, "Pd": -0.62, "Zn": 0.32}, "charges_of_unlike_sites_e": {"Pd1": -0.57, "Pd2": -0.66}, "mean_basin_volumes_Å3": {"Y": 14.0, "Pd": 19.0, "Zn": 11.3}}, "structure": {"cell": {"a": 8.386}, "sites": [["Y", "8c", 0.25, 0.25, 0.25], ["Pd", "12d", 0.25, 0, 0.5], ["Pd", "12e", 0.2876, 0, 0], ["Zn", "2a", 0, 0, 0]], "relaxed_in": "r²SCAN", "starting_structure": "a calculated one from the Alexandria database"}, "ground_state": {"method": "r²SCAN", "program": "our DFT code", "energy_above_hull_meV_per_atom": 0, "magnetic_order": "none"}, "run_times": {"this_property": ["Our DFT code, r²SCAN single point with Bader charges (17 atoms, 7×7×7 k-mesh): 30 s on 4 vCPUs (AMD EPYC)."]}}